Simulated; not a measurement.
{"formula": "RbK5O2Cl2", "space_group": "Amm2", "property": "spin–orbit splittings at the band edges", "method": {"name": "r²SCAN with spin–orbit coupling", "program": "dft", "known_error": "In our tests on 11 semiconductors with no atom heavier than tellurium, r²SCAN's split-off energies were typically 5% under the measured ones (in Carrier and Wei, arXiv:cond-mat/0403409), while its gaps are usually too narrow, and its spin splittings have had only one test against measurement (Sakano et al., arXiv:1205.3005)."}, "notes": ["The bands, and so the gap, were made self-consistent with spin–orbit coupling, with no atom moved.", "The remaining notes are on the crystal's structure and ground state.", "The gap in r²SCAN+rVV10 is typically 20 to 30% too narrow, by our tests."], "values": {"r²SCAN_gap_without_the_coupling_eV": 1.5, "r²SCAN_gap_with_the_coupling_eV": 1.5, "valence_top_at": "Γ", "conduction_bottom_at": "Γ", "valence_spin_splitting_meV": 0, "valence_spin_splitting_coefficient_α_eV_Å": "under 0.05", "conduction_spin_splitting_meV": 0, "conduction_spin_splitting_coefficient_α_eV_Å": "under 0.05"}, "structure": {"cell": {"a": 5.219, "b": 10.276, "c": 9.992}, "sites": [["Rb", "2a", 0, 0, 0], ["K", "2a", 0, 0, 0.3758], ["K", "4d", 0, 0.1868, 0.6992], ["K", "4e", 0.5, 0.2435, 0.4479], ["O", "4d", 0, 0.239, 0.4483], ["Cl", "2b", 0.5, 0, 0.2003], ["Cl", "2b", 0.5, 0, 0.7275]], "relaxed_in": "r²SCAN+rVV10", "starting_structure": "a calculated one, made by putting other elements into a structure from the Materials Project or the Crystallography Open Database and relaxing it with the learned potential PET-OMat"}, "ground_state": {"method": "r²SCAN+rVV10", "program": "dft", "energy_above_hull_meV_per_atom": 38, "magnetic_order": "none"}, "notes_on_the_results": {"notes": ["Without the coupling, neither edge is a threefold level that lies clear of the other bands, so no split-off energy is given.", "Spins at the valence edge: the band's two branches lie within 1 meV of each other. Near Γ they have no splitting that is linear in k, or one with a coefficient under 0.05 eV Å. The fit gives about 0.008, which is too small to be resolved here.", "Spins at the conduction edge: the band's two branches lie within 1 meV of each other. Near Γ they have no splitting that is linear in k, or one with a coefficient under 0.05 eV Å."]}, "run_times": {"this_property": ["r²SCAN single point, 2 runs (10 atoms): 10 s (48 k-points) and 20 s (144 k-points) on 4 vCPUs (Intel Xeon).", "r²SCAN single point with band energies, 2 runs (10 atoms, 48 k-points): 9 s (bands at 4 k-points) and 30 s (bands at 67 k-points) on 4 vCPUs (Intel Xeon).", "r²SCAN+SOC single point with band energies (10 atoms, 48 k-points, with a search for the band edges over many further k-points): 13 s on 16 vCPUs (AMD EPYC).", "Together these used 8.1 vCPU-minutes."]}}